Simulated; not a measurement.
{"formula": "Rb2BaOs2O7", "space_group": "I4/mmm", "property": "refractive index and optical absorption", "method": {"name": "r²SCAN by independent particles, moved to HSE06's gap, without excitons, local fields, phonons or spin–orbit coupling", "program": "dft", "known_error": "We have no test on magnets, and in our tests on 54 other crystals with direct gaps over 1.2 eV, it missed the refractive index measured below the gap by 3% on average."}, "notes": ["Spin–orbit coupling, which is left out, may change the gap and this spectrum.", "The onsets share the error of HSE06's gap. In our one test on a magnet of a 4d or 5d metal HSE06's gap was about 2 eV wider than the measured one, and in 44 magnetic insulators of 3d metals it missed by 0.7 eV on average.", "The remaining notes are on the crystal's structure and ground state.", "With spin–orbit coupling a gap in r²SCAN is usually too narrow, so it needn't be nearer the real one than the gap without.", "The magnetic orders were compared without spin–orbit coupling, which is strong on Os, and can change which is lowest.", "r²SCAN can choose the wrong magnetic order, or give one to a crystal that really has none."], "caution": "Some of these results are doubtful; see the notes after them.", "structure": {"cell": {"a": 3.948, "c": 22.432}, "sites": [["Rb", "4e", 0, 0, 0.1919], ["Ba", "2a", 0, 0, 0], ["Os", "4e", 0, 0, 0.4063], ["O", "2b", 0, 0, 0.5], ["O", "4e", 0, 0, 0.3235], ["O", "8g", 0, 0.5, 0.0892]], "relaxed_in": "r²SCAN", "starting_structure": "a calculated one from the Open Quantum Materials Database"}, "values": {"refractive_index_at_long_wavelengths": 2.57, "electronic_permittivity": 6.63, "refractive_index_at_589_nm": 3.06, "refractive_index_at_589_nm_by_polarisation": {"across c": 3.26, "along c": 2.63}, "birefringence_at_long_wavelengths": 0.273, "birefringence_at_589_nm": 0.623, "abbe_number": null, "onset_of_direct_absorption_at_1_per_μm_eV": 2.4, "onset_above_band_gap_eV": 0.37, "onset_of_direct_absorption_at_10_per_μm_eV": 2.64, "direct_absorption_at_589_nm_per_μm": 0, "efficiency_of_an_ideal_solar_cell_0.5_μm_thick_by_direct_absorption_percent": 11.8}, "ground_state": {"method": "r²SCAN", "program": "dft", "energy_above_hull_meV_per_atom": 25, "magnetic_order": "antiferromagnetic"}, "notes_on_the_results": {"notes": ["Every transition is moved up by 1.33 eV, which makes the least direct gap 2.27 eV, as in HSE06. The band gap in HSE06 is 2.03 eV, and without phonons nothing is absorbed between the two.", "The transition across r²SCAN's least direct gap is forbidden or nearly so: its Kane energy 2|p|²/m is under 0.01 eV. The first transition at that point whose mean Kane energy is 1 eV or more lies 0.61 eV higher.", "Some polarisation reaches 1 per μm at 2.38 eV, and at 2.72 eV all of them do, a spread of 0.34 eV. By axis, it is first reached at 2.38 eV across c and 2.72 eV along c.", "Up to 9 eV, the mean ε₂, smoothed by 0.1 eV, has peaks of 19 at 2.9 eV, 7.8 at 5.0 eV and 6.7 at 8.7 eV.", "The mean index rises by 1.0827 from 656 to 486 nm, for an Abbe number of 1.9, which doesn't count, since the crystal absorbs at or near those wavelengths.", "Sunlight (AM1.5G) offers 13.9 mA/cm² above the band gap of 2.03 eV, of which a film 500 nm thick on a mirror, with no reflection at its front, absorbs 7.5 by direct transitions. With only the radiative loss of a perfect absorber with that gap, a film's efficiency would be 11.8%. That is as uncertain as the absorption near the edge.", "The shift exceeds the gap that it corrects, so the strength of the absorption near the edge is uncertain. Where that absorption is strong, the index is uncertain too, even at long wavelengths. In a magnet one shift for all transitions is crude, and those within an ion's own shell, which colour many such crystals, are missing. If p, d or f levels of Os form a band edge, spin–orbit coupling mixes them, which can brighten a weak or forbidden transition, though not one that parity forbids, and can shrink the spread between polarisations.", "The remaining notes are on the crystal's structure and ground state.", "Without a U, the gap in r²SCAN of a compound with moments on an open d shell can be several times too narrow."]}, "run_times": {"this_property": ["HSE06 single point with band energies (24 atoms, 20 k-points, bands at 7 k-points, spin-polarised): 56 s on 16 vCPUs (Intel Xeon).", "r²SCAN single point with independent-particle optics (24 atoms, 128 k-points, 32-point k-mesh for the optics, 206 bands, k·p interpolation between the k-points, spin-polarised): 89 s on 16 vCPUs (Intel Xeon).", "r²SCAN single point with independent-particle optics (24 atoms, 128 k-points, 1 k-point for the optics, 62 empty bands, spin-polarised): 2.1 min on 16 vCPUs (Intel Xeon).", "Together these used 72 vCPU-minutes."]}}